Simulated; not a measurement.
{"formula": "Ca2MgCu2", "space_group": "C2/c", "property": "electric field gradients and quadrupole couplings", "method": {"name": "r²SCAN", "program": "dft", "known_error": "In our tests on 74 crystals, 83 quadrupole couplings of various elements lay typically 10% from the measured ones, and within 25% four times in five, though small ones can be far off."}, "notes": ["The gradients are for atoms at rest. Vzz is the tensor's principal value of largest size. A coupling is the size of eQVzz/h, for the isotope's tabulated quadrupole moment Q (Stone, IAEA, INDC(NDS)-0833, 2021)."], "caution": "Some of these results are doubtful; see the notes after them.", "values": {"sites": {"Ca": {"Vzz_1e21_V_per_m2": 1.32, "asymmetry": 0.86, "isotope": "43Ca", "quadrupole_coupling_size_MHz": 1.3, "highest_NQR_line_MHz": 0.257}, "Mg": {"Vzz_1e21_V_per_m2": -0.74, "asymmetry": 0.85, "isotope": "25Mg", "quadrupole_coupling_size_MHz": 3.58, "highest_NQR_line_MHz": 0.97}, "Cu": {"Vzz_1e21_V_per_m2": -2.73, "asymmetry": 0.71, "Vzz_axis": "towards a neighbouring Cu", "isotope": "63Cu", "quadrupole_coupling_size_MHz": 14.5, "highest_NQR_line_MHz": 7.86}}}, "structure": {"cell": {"a": 10.325, "b": 5.813, "c": 7.915, "beta": 103.52}, "sites": [["Ca", "8f", 0.1479, 0.1408, 0.1463], ["Mg", "4e", 0, 0.6228, 0.25], ["Cu", "8f", 0.1473, 0.3494, 0.5033]], "relaxed_in": "r²SCAN", "starting_structure": "a calculated one from the Alexandria database"}, "ground_state": {"method": "r²SCAN", "program": "dft", "energy_above_hull_meV_per_atom": 17, "magnetic_order": "none"}, "notes_on_the_results": {"notes": ["By Löwdin's projections, Cu's d orbitals hold 9.81 electrons, and dxy + dx²−y² − (dxz + dyz)/2 − dz² is 0.00, with z along the axis of Vzz. These counts move charge from anions to cations, so they compare only between sites with like neighbours, and to about 0.03 electron. A positive imbalance makes Vzz more positive, but uneven p orbitals, which aren't counted, often outweigh it.", "At Ca and Mg, a coarser mesh of k-points may change the gradient by up to a quarter, or by 0.04 × 10²¹ V/m² where it is small.", "Where the asymmetry is near 1, Vzz's sign and axis say little."]}, "run_times": {"this_property": ["r²SCAN single point with electric field gradients, 2 runs (10 atoms): 22 s (810 k-points) and 38 s (1,764 k-points) on 16 vCPUs (AMD EPYC).", "r²SCAN single point (10 atoms, 400 k-points): 18 s on 16 vCPUs (AMD EPYC).", "Together these used 21 vCPU-minutes."]}}